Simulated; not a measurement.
{"formula": "BeCdGe2P4", "space_group": "I-4", "property": "surface energy and band edges", "of": {"face": "(1 0 1)", "terminations": ["P, with Ge at 0.64 Å beneath it as cut", "Cd, with P at 0.68 Å beneath it as cut"]}, "method": {"name": "r²SCAN on a slab", "program": "dft"}, "notes": ["The cut breaks 6.1 Cd–P (2.50 Å), 3.1 Be–P (2.22 Å) and 3.1 Ge–P (2.36 Å) bonds per nm², for the two new faces together.", "The slab's two sides differ, so its energy and stress are their means, and any pair of numbers is in the order of the terminations.", "The slab is bare and stoichiometric. A learned potential (PET-OMat) chose its cut.", "The remaining notes are on the crystal's structure and ground state.", "The gap in r²SCAN is typically 20 to 30% too narrow, by our tests."], "caution": "Some of these results are doubtful; see the notes after them.", "values": {"mean_surface_energy_J_per_m2": null, "ionisation_energy_eV": null, "electron_affinity_eV": null}, "structure": {"cell": {"a": 5.444, "c": 10.735}, "sites": [["Be", "2a", 0, 0, 0], ["Cd", "2c", 0, 0.5, 0.25], ["Ge", "2b", 0, 0, 0.5], ["Ge", "2d", 0, 0.5, 0.75], ["P", "8g", 0.2247, 0.2538, 0.8854]], "relaxed_in": "r²SCAN", "starting_structure": "a calculated one from the Open Quantum Materials Database", "slab": {"atoms": 40, "thickness_A": 24.3, "surface_cell": {"a": 5.44, "b": 6.61, "gamma": 114.3}}}, "ground_state": {"method": "r²SCAN", "program": "dft", "energy_above_hull_meV_per_atom": 44, "magnetic_order": "none"}, "notes_on_the_results": {"notes": ["As cut, the slab has an electric field inside, from a polar cut or from charge that passes between its sides, and it wasn't relaxed. Another termination of this face needn't have one. Such a field tilts a slab's levels, and makes its energy depend on its thickness. So its figures are unreliable, and none is given as a value."], "on_the_method": {"known_error": "None applies, since it gives no value."}}, "run_times": {"this_property": ["The learned potential PET-OMat, first guess at the structure, which DFT may not use (8 atoms): 13 s on 4 vCPUs (AMD EPYC).", "The learned potential PET-OMat, screening and relaxations of candidate slabs, 3 runs (at most 128 atoms): from 89 s (1 face) to 6.0 min (14 faces) on 16 vCPUs (AMD EPYC), summing to 9.8 min.", "r²SCAN relaxation in a fixed cell (32 atoms, 6 k-points, cell with vacuum, 5 steps): 48 s on 4 vCPUs (AMD EPYC 9R45).", "r²SCAN relaxation in a fixed cell (48 atoms, 6 k-points, cell with vacuum, 5 steps): 32 s on 16 vCPUs (AMD EPYC).", "r²SCAN relaxation in a fixed cell (48 atoms, 6 k-points, cell with vacuum, 8 steps): 8 s on one H100 GPU.", "r²SCAN single point, 6 runs: from 17 s (16 atoms, 40 k-points) to 85 s (48 atoms, 8 k-points, cell with vacuum) on 4 vCPUs, summing to 4.9 min.", "r²SCAN single point (48 atoms, 18 k-points, cell with vacuum): 4 s on one H100 GPU.", "r²SCAN single point with band energies, 2 runs: 11 s (8 atoms, 4×4×4 k-mesh, bands at 1 k-point) and 2.9 min (48 atoms, 8 k-points, bands at 18 k-points, cell with vacuum) on 4 vCPUs.", "HSE06 single point with band energies (8 atoms, 5×5×5 k-mesh, bands at 4 k-points): 32 s on 16 vCPUs (AMD EPYC).", "r²SCAN single point with band energies (8 atoms, 5×5×5 k-mesh, bands at 1 k-point): 7 s on 4 vCPUs (AMD EPYC).", "r²SCAN single point with band energies, 2 runs (64 atoms, 18 k-points, bands at 22 k-points, cell with vacuum): 2.0 to 2.5 min each on 16 vCPUs (AMD EPYC).", "r²SCAN single point, 4 runs: from 9 s (8 atoms, 80 k-points) to 23 s (32 atoms, 6 k-points, cell with vacuum) on 4 vCPUs (AMD EPYC), summing to 57 s.", "r²SCAN single point, 18 runs: from 17 s (32 atoms, 16 k-points, cell with vacuum) to 4.5 min (80 atoms, 54 k-points, cell with vacuum) on 16 vCPUs (AMD EPYC), summing to 20 min.", "HSE06 single point, 4 runs (cell with vacuum): from 73 s (32 atoms, 6 k-points) to 3.4 min (48 atoms, 8 k-points) on 16 vCPUs (AMD EPYC), summing to 8.5 min.", "r²SCAN relaxation in a fixed cell, 6 runs (cell with vacuum): from 35 s (48 atoms, 6 k-points, 8 steps) to 4.0 min (80 atoms, 24 k-points, 8 steps) on 16 vCPUs (AMD EPYC), summing to 11 min.", "Together these used 15 vCPU-hours and 12 s of an H100.", "These runs were for 6 cuts of its faces together."]}}